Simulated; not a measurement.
{"step": "SiH2N(CH3)2* → N(CH3)2* + SiH2*", "face": "C54-TiSi₂(111)", "about": "Part of a network of reactions for the thermal atomic layer deposition of TiSi2 on itself. The slab was cut from the crystal at rev-vdW-DF2's lattice (a = 4.805, b = 8.267, c = 8.541 Å), and is 6.9 Å thick, with its lowest 42% of atoms held and Si outermost. In rev-vdW-DF2 it had the lowest surface energy of 26 endings of 9 low-index faces that aren't polar, each in its smallest cell, at chemical potentials midway between those of the film's equilibria with its two neighbouring solids. In rev-vdW-DF2's tests of this slab with Cl, CO and an adatom, a finer k-mesh than the energies' moved an energy of adsorption by up to 0.01 eV (1.1%), a wider cell (where the site was the same) by 0.006 eV (0.5%), and more held layers by 0.04 eV (3.5%), where the percentages are of those energies' mean size. The film is taken to be this form of the crystal, though it may grow in another, or be amorphous.", "method": "Plane-wave PAW DFT in our DFT code. rev-vdW-DF2 made the structures and vibrations, from starts that learned potentials proposed, and r²SCAN+rVV10, optB88-vdW and RPBE are single points on those structures. optB88-vdW is close kin to rev-vdW-DF2, so their agreement shows little, and RPBE has no dispersion, so it binds large fragments too weakly. A star marks what is adsorbed. Each fragment is alone in its cell on a clean face, where a film that grows is crowded and rough. Energies are electronic, with no zero-point energy unless they say so. The slab is Ti24Si48, with its lowest 30 atoms held, in a cell of 1.36 nm² by 25 Å, with a dipole correction. Its k-mesh is 2×2 shifted for structures and 3×3 for energies, which are extrapolated from a Gaussian smearing of 0.2 eV. Each energy had a search for lower electronic states. rev-vdW-DF2's also tested for a magnet, and the other methods have spin only where it found one. Wavenumbers are with the slab held still, so by the reduced mass the stretch of a bond to one of its atoms is too low, by up to about half where that atom is much the lighter. Reactants and products are each at their lowest found, and apart, from runs that aren't among those timed here. Atoms count as bonded within 1.22 times the sum of their covalent radii plus 0.1 Å, and hollows of different stacking aren't told apart.", "search": "The learned potential PET-MAD began 18 scans and 40 guesses with the bonds half made, and refined the lowest, which it also tried at 24 other places. Another learned potential climbed from 32 copies of the lowest tops. DFT tried 3 of the lowest paths, and a lower one may exist. Moves between sites and conformers are taken to be faster than the step. One calculator jumped between all these structures, which is the likely cause of any warning on its trajectory's energy.", "known_errors": ["Against 15 barriers of small molecules on Ru, Rh, Ir and NiAl, derived from measurements (three are those of functionals that match molecular beams, one of them RPBE), the mean absolute error was 0.41 eV (46% of the mean size) in rev-vdW-DF2, 0.50 (55%) in r²SCAN+rVV10, 0.35 (39%) in optB88-vdW and 0.16 (18%) in RPBE. On average rev-vdW-DF2 put the 7 from the gas 0.56 eV (77%) too low, the 5 splittings on the surface 0.29 eV (31%) too low and the 3 recombinations 0.28 eV (22%) too high. In rev-vdW-DF2, 29 differences between them of over 0.2 eV (0.87 on average) were 58% off, and 86% had the right sign. So rev-vdW-DF2 missed our pass mark (0.2 eV and 25%, with differences under 50% off and 85% right in sign). RPBE met it. Trends between faces are barely tested. No measured case had a halogen, a precursor or a large ligand, or was on Mo or a silicide.", "A random 162 steps were searched again on PET-MAD alone, about three times as hard and from another seed. In rev-vdW-DF2 its top was over 0.1 eV lower (about 14% of a typical barrier) in 24, and that much higher in 11. Only 10 of the lower ones were converged saddles that lead to the products, and those were at most 0.5 eV lower.", "As a test of the program alone, VASP made r²SCAN+rVV10 single points on the same structures for 1099 steps of smaller fragments without spin. Its barriers differed from our DFT code's by a mean 0.004 eV (0.6% of their mean size), and by at most 0.03."], "outcome": "The top is a saddle that was converged on DFT's forces, with a negative curvature along its mode. DFT relaxations from its two sides gave the structures before and after it. Those could stop at 0.05 eV/Å, so either may be a shelf and no true minimum.", "top_above_the_reactants_eV": {"rev-vdW-DF2": 0.71, "r²SCAN+rVV10": 0.75, "optB88-vdW": 0.69, "RPBE": 0.59, "range": "0.16 eV, 23% of their mean size (0.06 eV without RPBE)"}, "reaction_energy_eV": {"rev-vdW-DF2": 0.28, "r²SCAN+rVV10": 0.22, "optB88-vdW": 0.32, "RPBE": 0.37, "range": "0.15 eV, 50% of their mean size (0.10 eV without RPBE)", "signs": "agree"}, "rates": {"about": "By transition-state theory, at kT/h over the highest in free energy of the top and the two sides, with no tunnelling, diffusion or count of equivalent paths. Where two fragments meet, a constant is per site, and is to be multiplied by both coverages. The adsorbate's atoms vibrate harmonically on a rigid slab, with imaginary modes and those under 50 cm⁻¹ raised to that, which understates the entropy of what is loosely bound.", "°C": [200, 300, 400], "forward": {"rev-vdW-DF2_zero_point_change_to_the_top_eV": -0.08, "rev-vdW-DF2_prefactor_over_the_top_at_300_°C_per_s": "3.7e+13", "log10_rate_constant_per_s": {"rev-vdW-DF2": [6.8, 8.0, 8.9], "r²SCAN+rVV10": [6.3, 7.6, 8.6], "optB88-vdW": [6.9, 8.2, 9.0], "RPBE": [8.0, 9.1, 9.8], "range": [1.7, 1.5, 1.2], "range_without_RPBE": [0.6, 0.6, 0.4]}}, "backward": {"rev-vdW-DF2_zero_point_change_to_the_top_eV": -0.03, "rev-vdW-DF2_prefactor_over_the_top_at_300_°C_per_s": "2.4e+13", "log10_rate_constant_per_s": {"rev-vdW-DF2": [9.1, 9.9, 10.4], "r²SCAN+rVV10": [8.0, 8.9, 9.6], "optB88-vdW": [9.6, 10.3, 10.8], "RPBE": [11.3, 11.7, 12.0], "range": [3.3, 2.8, 2.4], "range_without_RPBE": [1.6, 1.4, 1.2]}}}, "in_rev-vdW-DF2": {"apart": {"SiH2N(CH3)2*": "N to 1 Si; Si to 2 Si and 1 Ti", "N(CH3)2*": "N to 1 Si and 1 Ti", "SiH2*": "Si to 2 Si and 1 Ti"}, "along_the_path": {"before": {"eV_against_the_top_on_the_structures_mesh": -0.7, "parting_N5–Si10_Å": 1.92, "bonded": "N to 1 Si; Si to 1 Si and 1 Ti"}, "top": {"eV_against_the_top_on_the_structures_mesh": 0.0, "parting_N5–Si10_Å": 2.94, "bonded": "N to 1 Si; Si to 1 Si and 1 Ti"}, "after": {"eV_against_the_top_on_the_structures_mesh": -0.41, "parting_N5–Si10_Å": 4.52, "bonded": "N to 1 Si and 1 Ti; Si to 2 Si and 1 Ti"}}, "at_the_top": {"bonds_to_the_slab_Å": {"N5–Si(s)": [1.77], "Si10–Si(s)": [2.45], "Si10–Ti(s)": [2.51]}, "own_bonds_Å": {"C1–N5": 1.46, "N5–C6": 1.46, "Si10–H11": 1.5, "Si10–H12": 1.5}, "bader_charge_e": -0.74, "bader_charges_e": {"C1": 0.33, "N5": -1.4, "C6": 0.34, "Si10": 1.24}, "work_function_eV": {"clean": 4.68, "with_it": 4.34}, "d_band_centre_of_the_bonded_atoms_when_clean_eV": 1.13, "largest_move_of_a_slab_atom_Å": 0.33, "wavenumbers_cm-1": "139i 57 66 92 116 155 204 244 254 269 300 436 459 505 600 918 926 1042 1067 1113 1146 1234 1391 1412 1417 1428 1437 1456 2075 2087 2877 2879 2931 2940 2994 2997", "structure_Å": "C1 0.00 0.00 2.53; H2 0.65 0.87 2.74; H3 0.55 -0.69 1.87; H4 -0.19 -0.52 3.49; N5 -1.27 0.39 1.93; C6 -2.06 1.30 2.75; H7 -2.28 0.82 3.73; H8 -3.01 1.53 2.26; H9 -1.52 2.25 2.95; Si10 -2.93 -1.98 1.44; H11 -2.20 -2.97 2.30; H12 -3.77 -1.15 2.37; Si(s) -1.50 0.35 0.17; Ti(s) -2.80 -1.56 -1.03; Si(s) -4.41 -3.41 0.09"}}, "run_times": ["a search for a fragment's poses with the learned potential PET-MAD (84 atoms): 416 s on 16 vCPUs (AMD EPYC).", "a search for a step's saddles with the learned potential PET-MAD (84 atoms): 598 s on 16 vCPUs (AMD EPYC).", "rev-vdW-DF2 search for a saddle and its ends in our DFT code, with the learned potential PET-MAD choosing the steps, 2 runs (84 atoms): 273 to 765 s each on 16 vCPUs (AMD EPYC).", "rev-vdW-DF2 relaxation of a slab in our DFT code (72 atoms): 25 s on 16 vCPUs (AMD EPYC).", "rev-vdW-DF2 single point on a slab in our DFT code, with a search for lower electronic states, 3 runs (72 to 84 atoms): 14 to 272 s each on 16 vCPUs (AMD EPYC).", "r²SCAN+rVV10 single point on a slab in our DFT code, with a search for lower electronic states, 2 runs (72 to 84 atoms): 85 to 97 s each on 16 vCPUs (AMD EPYC).", "optB88-vdW single point on a slab in our DFT code, with a search for lower electronic states, 2 runs (72 to 84 atoms): 27 to 46 s each on 16 vCPUs (AMD EPYC).", "RPBE single point on a slab in our DFT code, with a search for lower electronic states, 2 runs (72 to 84 atoms): 19 to 41 s each on 16 vCPUs (AMD EPYC).", "searches for saddles and their ends with a learned potential, and not DFT (84 atoms): 34 s on one shared H100.", "rev-vdW-DF2 force constants of an adsorbate by finite differences in our DFT code, 2 runs (84 atoms): 445 to 587 s each on 16 vCPUs (AMD EPYC)."]}